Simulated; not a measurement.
{"formula": "C11H20AuClN4O", "space_group": "P-1", "property": "orbital make-up of the electronic states", "method": {"name": "r²SCAN+rVV10, with Löwdin's projections of the states", "program": "our DFT code", "known_error": "In our tests on 61 crystals, our DFT code and VASP agreed within 0.05 eV on a centre and 1 point on a share nine times in ten, but another choice of orbitals often changes a share by 10 to 60% of itself, and typically moves a centre by 0.1 eV, or by 0.3 for an early metal's d and 0.7 for a metal's p."}, "notes": ["Our DFT code projects the states on free atoms' orbitals, made orthogonal by Löwdin's method, and our own script averages over energy, so counts and shares are approximate.", "A shell's centre is the mean energy of the middle 80% of its filled states, over all its element's atoms, and its marks are the means around their 10% and 90% points. Its count includes its share of the bonds, so a formally empty shell has one too.", "Energies are from the valence-band top, and states are counted down to −12 eV. A shell may have gaps between its marks, so its centre is a mean and needn't be a level. Weight in a distant band can pull a mark far out, and the centre too.", "The shares of the highest filled and the lowest empty state are means over any states that are degenerate with them. Those within 0.3 eV can differ, since a flatter band nearby can outweigh that state.", "The rest of the states lies in shells that aren't named, such as most elements' outer s, or in no orbital, as between the atoms. Most metals' empty p shells aren't projected on, so their neighbours' counts and shares take in part of that weight.", "These states are calculated without spin–orbit coupling, which would split Au 5d.", "The remaining notes are on the crystal's structure and ground state.", "In a crystal of molecules, the gap in r²SCAN+rVV10 was typically 35 to 45% narrower than by G₀W₀ in our tests."], "caution": "Some of these results are doubtful; see the notes after them.", "structure": {"cell": {"a": 7.303, "b": 9.806, "c": 10.608, "alpha": 112.72, "beta": 90.05, "gamma": 98.42}, "sites": [["N", "2i", 0.1452, 0.2951, 0.1574], ["N", "2i", 0.2073, 0.168, 0.2727], ["N", "2i", 0.2857, 0.8291, 0.6617], ["N", "2i", 0.3412, 0.6999, 0.7762], ["H", "2i", -0.0115, 0.2614, 0.979], ["H", "2i", 0.0631, 0.4828, 0.3205], ["H", "2i", 0.0811, 0.4512, 0.0838], ["H", "2i", 0.1409, 0.3159, 0.4714], ["H", "2i", 0.1405, 0.9667, 0.3037], ["H", "2i", 0.1395, 0.9006, 0.5361], ["H", "2i", 0.1829, 0.0294, 0.7105], ["H", "2i", 0.2263, 0.3261, 0.9793], ["H", "2i", 0.2648, 0.5497, 0.8695], ["H", "2i", 0.3236, 0.1012, 0.4138], ["H", "2i", 0.3288, 0.6725, 0.461], ["H", "2i", 0.342, 0.7409, 0.9822], ["H", "2i", 0.3186, 0.2946, 0.6858], ["H", "2i", 0.3605, -0.0036, 0.239], ["H", "2i", 0.3219, 0.7136, 0.2152], ["H", "2i", 0.3648, 1.0053, 0.5973], ["H", "2i", 0.3973, 0.5032, 0.6109], ["H", "2i", 0.4624, 0.2042, 0.8238], ["H", "2i", 0.4765, 0.5983, 0.113], ["H", "2i", 0.5048, 0.6273, 0.8907], ["Au", "2i", 0.2546, 0.0015, 0.9681], ["C", "2i", 0.1123, 0.3767, 0.2914], ["C", "2i", 0.1083, 0.3361, 0.0431], ["C", "2i", 0.1515, 0.296, 0.3643], ["C", "2i", 0.203, 0.1654, 0.1442], ["C", "2i", 0.2404, 0.9483, 0.624], ["C", "2i", 0.2603, 0.0504, 0.3096], ["C", "2i", 0.2959, 0.834, 0.7908], ["C", "2i", 0.3245, 0.6951, 0.5685], ["C", "2i", 0.36, 0.6133, 0.6411], ["C", "2i", 0.3643, 0.6509, 0.8868], ["C", "2i", 0.4682, 0.7029, 0.2012], ["O", "2i", 0.4534, 0.2965, 0.6769], ["Cl", "2i", 0.04, 0.2953, 0.7038]], "relaxed_in": "r²SCAN+rVV10", "starting_structure": "a measured one from the Crystallography Open Database"}, "values": {"filled_shells": {"N 2p": {"electrons_per_atom": 3.0, "centre_eV": -5.72, "lower_mark_eV": -10.2, "upper_mark_eV": -1.6}, "H 1s": {"electrons_per_atom": 0.7, "centre_eV": -5.75, "lower_mark_eV": -9.9, "upper_mark_eV": -3.0}, "Au 5d": {"electrons_per_atom": 9.5, "centre_eV": -2.25, "lower_mark_eV": -4.5, "upper_mark_eV": -1.2}, "C 2p": {"electrons_per_atom": 2.9, "centre_eV": -5.2, "lower_mark_eV": -8.9, "upper_mark_eV": -1.2}, "O 2p": {"electrons_per_atom": 4.8, "centre_eV": -3.71, "lower_mark_eV": -8.2, "upper_mark_eV": -0.9}, "Cl 3p": {"electrons_per_atom": 5.7, "centre_eV": -0.73, "lower_mark_eV": -1.3, "upper_mark_eV": -0.6}}, "shares_within_0.3_eV_of_the_valence_band_top_percent": {"C 2p": 67, "Au 5d": 14, "N 2p": 11, "Cl 3p": 5, "H 1s": 1, "the rest": 2}, "shares_within_0.3_eV_of_the_conduction_band_bottom_percent": {"C 2p": 39, "N 2p": 26, "H 1s": 7, "Au 5d": 1, "the rest": 28}, "shares_of_the_highest_filled_state_percent": {"C 2p": 69, "Au 5d": 13, "N 2p": 12, "Cl 3p": 4, "H 1s": 1, "the rest": 1}, "shares_of_the_lowest_empty_state_percent": {"C 2p": 38, "N 2p": 26, "H 1s": 7, "the rest": 29}}, "ground_state": {"method": "r²SCAN+rVV10", "program": "our DFT code", "energy_above_hull_meV_per_atom": 187, "magnetic_order": "none"}, "notes_on_the_results": {"notes": ["What a shell has below the lowest energy that is counted, as in the 2s bands of N, O and F, is left out, so its count can be short. That limit may run through a band here, so the marks and centres of N 2p may depend on it."]}, "run_times": {"this_property": ["Our DFT code, r²SCAN+rVV10 single point with density of states (76 atoms, 36 k-points, 336-point k-mesh for the density of states): 4.1 min on 16 vCPUs (AMD EPYC)."]}}